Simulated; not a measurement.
{"formula": "Rb2(N3)Br", "space_group": "P4/mbm", "property": "spin–orbit splittings at the band edges", "method": {"name": "r²SCAN with spin–orbit coupling", "program": "dft", "known_error": "In our tests on 11 semiconductors with no atom heavier than tellurium, r²SCAN's split-off energies were typically 5% under the measured ones (in Carrier and Wei, arXiv:cond-mat/0403409), while its gaps are usually too narrow, and its spin splittings have had only one test against measurement (Sakano et al., arXiv:1205.3005)."}, "notes": ["The bands, and so the gap, were made self-consistent with spin–orbit coupling, with no atom moved.", "The crystal has an inversion, which with time reversal keeps every level twofold, so no band's spins are split.", "The remaining notes are on the crystal's structure and ground state.", "r²SCAN makes azides too stable beside N₂. So an azide can seem stable though the real one would release energy by giving off N₂.", "The gap in r²SCAN+rVV10 is typically 20 to 30% too narrow, by our tests."], "structure": {"cell": {"a": 6.024, "c": 7.658}, "sites": [["Rb", "4e", 0, 0, 0.2481], ["N", "2c", 0, 0.5, 0.5], ["N", "4h", 0.138, 0.638, 0.5], ["Br", "2d", 0, 0.5, 0]], "relaxed_in": "r²SCAN+rVV10", "starting_structure": "a calculated one, made by putting other elements into a structure from the Materials Project or the Crystallography Open Database and relaxing it with the learned potential PET-OMat"}, "values": {"r²SCAN_gap_without_the_coupling_eV": 4.57, "r²SCAN_gap_with_the_coupling_eV": 4.57, "valence_top_at": "Z", "conduction_bottom_at": "Z", "valence_spin_splitting_meV": 0, "valence_spin_splitting_coefficient_α_eV_Å": 0, "conduction_spin_splitting_meV": 0, "conduction_spin_splitting_coefficient_α_eV_Å": 0}, "ground_state": {"method": "r²SCAN+rVV10", "program": "dft", "energy_above_hull_meV_per_atom": 0, "magnetic_order": "none"}, "notes_on_the_results": {"notes": ["Without the coupling, neither edge is a threefold level that lies clear of the other bands, so no split-off energy is given."]}, "run_times": {"this_property": ["r²SCAN single point, 2 runs (12 atoms): 8 s (36 k-points) and 15 s (150 k-points) on 4 vCPUs (Intel Xeon).", "r²SCAN single point with band energies, 2 runs (12 atoms, 36 k-points): 11 s (bands at 14 k-points) and 19 s (bands at 43 k-points) on 4 vCPUs (Intel Xeon).", "r²SCAN+SOC single point with band energies (12 atoms, 36 k-points, with a search for the band edges over many further k-points): 5 s on 16 vCPUs (AMD EPYC).", "Together these used 4.9 vCPU-minutes."]}}